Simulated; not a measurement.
{"formula": "Ag2BeSnS4", "space_group": "I-4", "property": "surface energy and band edges", "of": {"face": "(1 0 1)", "terminations": ["half a plane of Ag, with S at 0.78 Å and Be at 1.25 Å beneath it as cut", "half a plane of Ag, with S at 0.45 Å beneath it as cut"]}, "method": {"name": "r²SCAN on a slab", "program": "dft"}, "notes": ["The cut leaves half of one plane on each side, and a face that ends in a whole plane can have very different values.", "The cut breaks 8.9 Ag–S (2.55 to 2.57 Å) and 3.0 Be–S (2.12 Å) bonds per nm², for the two new faces together.", "The slab's two sides differ, so its energy and stress are their means, and any pair of numbers is in the order of the terminations.", "The slab is bare and stoichiometric. A learned potential (PET-OMat) chose its cut.", "The values leave out spin–orbit coupling.", "The remaining notes are on the crystal's structure and ground state.", "r²SCAN puts Cu's and Ag's filled d levels too high, so such a compound's gap is typically 0.6 to 1.1 eV too narrow, and can close."], "caution": "Some of these results are doubtful; see the notes after them.", "structure": {"cell": {"a": 5.734, "c": 10.32}, "sites": [["Ag", "2a", 0, 0, 0], ["Ag", "2c", 0, 0.5, 0.25], ["Be", "2b", 0, 0, 0.5], ["Sn", "2d", 0, 0.5, 0.75], ["S", "8g", 0.2079, 0.2273, 0.6133]], "relaxed_in": "r²SCAN", "starting_structure": "a calculated one from the Alexandria database", "slab": {"atoms": 64, "thickness_A": 20.0, "surface_cell": {"a": 6.56, "b": 10.43, "gamma": 98.6}}}, "values": {"mean_surface_energy_J_per_m2": null, "ionisation_energy_eV": null, "electron_affinity_eV": null}, "ground_state": {"method": "r²SCAN", "program": "dft", "energy_above_hull_meV_per_atom": 2, "magnetic_order": "none"}, "notes_on_the_results": {"notes": ["As cut, the slab has an electric field inside, from a polar cut or from charge that passes between its sides, and it wasn't relaxed. Another termination of this face needn't have one. Such a field tilts a slab's levels, and makes its energy depend on its thickness. So its figures are unreliable, and none is given as a value."], "on_the_method": {"known_error": "None applies, since it gives no value."}}, "run_times": {"this_property": ["The learned potential PET-OMat, first guess at the structure, which DFT may not use (8 atoms): 12 s on 4 vCPUs (AMD EPYC).", "The learned potential PET-OMat, screening and relaxations of candidate slabs, 6 runs (at most 128 atoms): from 66 s (1 face) to 9.2 min (14 faces) on 16 vCPUs, summing to 17 min.", "r²SCAN single point, 35 runs: from 15 s (32 atoms, 6 k-points, cell with vacuum) to 16 min (96 atoms, 35 k-points, cell with vacuum) on 16 vCPUs, summing to 80 min.", "r²SCAN single point, 12 runs: from 11 s (8 atoms, 96 k-points) to 52 s (32 atoms, 8 k-points, cell with vacuum) on 4 vCPUs (Intel Xeon), summing to 5.1 min.", "r²SCAN relaxation in a fixed cell, 6 runs (cell with vacuum): from 22 s (48 atoms, 6 k-points, 6 steps) to 75 s (48 atoms, 12 k-points, 7 steps) on 16 vCPUs, summing to 4.6 min.", "r²SCAN single point with band energies, 3 runs (48 atoms, cell with vacuum): from 89 s to 2.1 min (both of those: 15 k-points, bands at 22 k-points) on 16 vCPUs (Intel Xeon), summing to 5.2 min.", "r²SCAN single point with band energies, 2 runs (8 atoms, bands at 1 k-point): 9 s (5×5×5 k-mesh) and 10 s (4×4×4 k-mesh) on 4 vCPUs (Intel Xeon).", "HSE06 single point with band energies (8 atoms, 5×5×5 k-mesh, bands at 3 k-points): 51 s on 16 vCPUs (Intel Xeon).", "HSE06 single point, 3 runs (32 atoms, 6 k-points, cell with vacuum): 2.5 to 3.1 min each on 16 vCPUs (Intel Xeon), summing to 8.2 min.", "Together these used 31 vCPU-hours.", "These runs were for 11 cuts of its faces together."]}}